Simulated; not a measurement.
{"formula": "BaPd2Ag3", "space_group": "P6/mmm", "property": "electric field gradients and quadrupole couplings", "method": {"name": "r²SCAN", "program": "our DFT code", "known_error": "In our tests on 74 crystals, 83 quadrupole couplings of various elements lay typically 10% from the measured ones, and within 25% four times in five, though small ones can be far off."}, "notes": ["The gradients are for atoms at rest. Vzz is the tensor's principal value of largest size. A coupling is the size of eQVzz/h, for the isotope's tabulated quadrupole moment Q (Stone, IAEA, INDC(NDS)-0833, 2021).", "The gradient at Pd is what is left of large parts that cancel. In our repeats of gradients over 0.3 × 10²¹ V/m² that passed our other checks, our DFT code's and VASP's sizes differed by over a quarter at 3 of 36 sites of Pd and 12 of 55 of Pt."], "caution": "Some of these results are doubtful; see the notes after them.", "structure": {"cell": {"a": 5.672, "c": 4.527}, "sites": [["Ba", "1a", 0, 0, 0], ["Pd", "2c", "1/3", "2/3", 0], ["Ag", "3g", 0.5, 0, 0.5]], "relaxed_in": "r²SCAN", "starting_structure": "a calculated one from the Open Quantum Materials Database"}, "values": {"sites": {"Ba": {"Vzz_1e21_V_per_m2": 11.0, "asymmetry": 0.0, "Vzz_axis": "along c", "isotope": "137Ba", "quadrupole_coupling_size_MHz": 62.7, "highest_NQR_line_MHz": 31.4}, "Pd": {"Vzz_1e21_V_per_m2": -6.64, "asymmetry": 0.0, "isotope": "105Pd", "quadrupole_coupling_size_MHz": 106, "highest_NQR_line_MHz": 31.8}, "Ag": {"Vzz_1e21_V_per_m2": 11.9, "asymmetry": 0.61}}}, "ground_state": {"method": "r²SCAN", "program": "our DFT code", "energy_above_hull_meV_per_atom": 13, "magnetic_order": "none"}, "notes_on_the_results": {"notes": ["At Pd and Ag, a coarser mesh of k-points may change the gradient by up to a quarter, or by 0.04 × 10²¹ V/m² where it is small."]}, "run_times": {"this_property": ["Our DFT code, r²SCAN single point with electric field gradients (6 atoms, 4,050 k-points): 7 s on 16 vCPUs (AMD EPYC).", "Our DFT code, r²SCAN single point with electric field gradients (6 atoms, 1,694 k-points): 18 s on 4 vCPUs (AMD EPYC).", "Together these used 3.1 vCPU-minutes."]}}